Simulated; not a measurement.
{"formula": "EuICl", "space_group": "Pnma", "property": "a calculation that gave no result", "of": {"calculation": "magnetocrystalline anisotropy", "settings": {"functional": "r2SCAN", "self-consistent": true}}, "method": {"name": "magnetocrystalline anisotropy, for the crystal as relaxed in r²SCAN+rVV10", "program": "dft"}, "notes": ["The remaining notes are on the crystal's structure and ground state.", "r²SCAN can make the volume of a compound of divalent Eu 5% too small.", "r²SCAN puts europium's filled 4f states too high, so the real gap may be much wider than r²SCAN's.", "With spin–orbit coupling a gap in r²SCAN+rVV10 is usually too narrow, so it needn't be nearer the real one than the gap without.", "r²SCAN+rVV10 can choose the wrong magnetic order, or give one to a crystal that really has none."], "structure": {"cell": {"a": 8.128, "b": 4.646, "c": 9.375}, "sites": [["Eu", "4c", 0.2165, 0.25, 0.1227], ["I", "4c", 0.4741, 0.25, 0.8312], ["Cl", "4c", 0.3566, 0.25, 0.4359]], "relaxed_in": "r²SCAN+rVV10", "starting_structure": "a calculated one from the Materials Project"}, "ground_state": {"method": "r²SCAN+rVV10", "program": "dft", "energy_above_hull_meV_per_atom": 0, "magnetic_order": "ferromagnetic"}, "notes_on_the_results": {"notes": ["The anisotropy is not settled, since the spins' response to spin–orbit coupling comes out unstable. An unstable response may be the method's fault, or the calculated collinear order may be no minimum."]}, "run_times": {"this_calculation": ["r²SCAN single point with force-theorem magnetic anisotropy, stopped by an error, 3 runs (12 atoms, 45 k-points, spin-polarised): 46 s to 2.2 min each on 16 vCPUs (Intel Xeon), summing to 4.0 min."]}}